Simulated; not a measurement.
{"formula": "KAgPaTe3", "space_group": "Cmcm", "property": "Bader charges", "method": {"name": "r²SCAN+rVV10, with Bader's analysis of the density", "program": "our DFT code", "known_error": "In our tests on over 100 crystals, our DFT code's and VASP's mean charges of an element differed by 0.01 e in the median, and by about 0.3 e at most, in perchlorates, where our DFT code's match a calculation with all the electrons."}, "notes": ["Sites are numbered by element in the order of the structure's list, and are given only where an element's atoms differ by 0.05 e or more.", "A Bader charge is not an oxidation state: in a salt it's usually smaller, and in an alloy it also counts how the atoms share the space.", "Our own script averages the atoms' charges, and gives any maximum of the density on a bond between two like atoms of a non-metal or metalloid to those atoms.", "The values leave out spin–orbit coupling.", "The remaining notes are on the crystal's structure and ground state.", "Few compounds of Pa have been made, so a missing competing phase is likelier than usual.", "A partly filled 5f shell has several states in r²SCAN, and a calculation can end in one that is up to 0.1 eV per atom above the lowest, with another gap and another ranking of the magnetic orders.", "With moments on an open 5f shell, the gap in r²SCAN+rVV10 was typically one to two thirds of HSE06's in our tests, both without spin–orbit coupling, which may narrow them.", "With spin–orbit coupling a gap in r²SCAN+rVV10 is usually too narrow, so it needn't be nearer the real one than the gap without.", "r²SCAN+rVV10 can choose the wrong magnetic order, or give one to a crystal that really has none."], "caution": "The crystal's structure or ground state is in some doubt; see the notes after the results.", "values": {"mean_charges_e": {"K": 0.81, "Ag": -0.01, "Pa": 1.91, "Te": -0.91}, "charges_of_unlike_sites_e": {"Te1": -0.85, "Te2": -0.93}, "mean_basin_volumes_Å3": {"K": 22.2, "Ag": 22.6, "Pa": 23.1, "Te": 43.3}}, "structure": {"cell": {"a": 4.473, "b": 15.305, "c": 11.553}, "sites": [["K", "4c", 0, 0.2458, 0.25], ["Ag", "4c", 0, 0.5348, 0.25], ["Pa", "4a", 0, 0, 0], ["Te", "4c", 0, 0.9237, 0.25], ["Te", "8f", 0, 0.3641, 0.5505]], "relaxed_in": "r²SCAN+rVV10", "starting_structure": "a calculated one from the Open Quantum Materials Database"}, "ground_state": {"method": "r²SCAN+rVV10", "program": "our DFT code", "energy_above_hull_meV_per_atom": 0, "magnetic_order": "antiferromagnetic"}, "notes_on_the_results": {"notes": ["The remaining notes are on the crystal's structure and ground state.", "The ground state's moments on protactinium are the spins alone, without the orbital moments that spin–orbit coupling brings. The real moments on protactinium, and their order, may be quite different, or they may vanish.", "The ground state's band edges weren't searched for again with spin–orbit coupling, so its gap with that may be too wide."]}, "run_times": {"this_property": ["Our DFT code, r²SCAN+rVV10 single point with Bader charges (24 atoms, 60 k-points, spin-polarised): 17 min on 32 vCPUs (Intel Xeon)."]}}